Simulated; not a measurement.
{"formula": "YPS4", "space_group": "I4_1/acd", "property": "Raman spectrum", "method": {"name": "harmonic modes at Γ, from force constants, Born charges and Raman tensors by perturbation theory in r²SCAN, with Placzek's formula for a powder's areas at 532 nm and 300 K, off resonance", "program": "The DFT code, with our own scripts for the modes, their symmetries and their areas", "known_error": "In our tests on 40 insulators, half of 110 measured Raman lines were met within 1.4%, and nine in ten within 7%; the line of largest area was the one that is measured strongest in 8 of 10 crystals (whose spectra we took from memory), and no efficiency was set against a measured one."}, "notes": ["Strongest means of largest area. Widths aren't calculated, and a narrow line may stand taller.", "Only a few kinds of bond are examined in naming a mode's motion, so it may also stretch others.", "The remaining notes are on the crystal's structure and ground state.", "The gap in r²SCAN is typically 20 to 30% too narrow, by our tests."], "caution": "Some of these results are doubtful; see the notes after them.", "structure": {"origin_choice": 2, "cell": {"a": 10.74, "c": 19.095}, "sites": [["Y", "8a", 0, 0.25, 0.375], ["Y", "8b", 0, 0.25, 0.125], ["P", "16e", 0.0377, 0, 0.25], ["S", "32g", 0.0661, 0.0043, 0.8391], ["S", "32g", 0.0882, 0.1133, 0.0034]], "relaxed_in": "r²SCAN", "starting_structure": "a measured one from the Crystallography Open Database"}, "values": {"lines_allowed_by_symmetry": 44, "strongest_line_cm-1": 433, "strongest_line_percent_of_area": 36, "strongest_line_efficiency_1e-9_per_cm_per_sr": 1600, "total_efficiency_1e-9_per_cm_per_sr": 4300, "lines": [{"frequency_cm-1": 63, "symmetry": "Eg", "area_percent_of_strongest": "<1", "kinetic_energy_and_motion": "Y 50%, S 40%"}, {"frequency_cm-1": 67, "symmetry": "Eg", "area_percent_of_strongest": 5, "kinetic_energy_and_motion": "S 59%, Y 30%"}, {"frequency_cm-1": 73, "symmetry": "B2g", "area_percent_of_strongest": 8, "kinetic_energy_and_motion": "Y 47%, S 40%"}, {"frequency_cm-1": 77, "symmetry": "Eg", "area_percent_of_strongest": 1, "kinetic_energy_and_motion": "Y 52%, S 45%"}, {"frequency_cm-1": 88, "symmetry": "Eg", "area_percent_of_strongest": "<1", "kinetic_energy_and_motion": "S 60%, Y 39%"}, {"frequency_cm-1": 99, "symmetry": "B1g", "area_percent_of_strongest": "<1", "kinetic_energy_and_motion": "Y 90%"}, {"frequency_cm-1": 99, "symmetry": "B2g", "area_percent_of_strongest": 2, "kinetic_energy_and_motion": "S 94%; turns PS₄ groups"}, {"frequency_cm-1": 106, "symmetry": "B1g", "area_percent_of_strongest": 2, "kinetic_energy_and_motion": "S 73%, P 23%; shifts PS₄ groups"}, {"frequency_cm-1": 106, "symmetry": "Eg", "area_percent_of_strongest": "<1", "kinetic_energy_and_motion": "S 68%, Y 27%; turns PS₄ groups"}, {"frequency_cm-1": 122, "symmetry": "A1g", "area_percent_of_strongest": 5, "kinetic_energy_and_motion": "S 80%, P 20%; shifts PS₄ groups"}, {"frequency_cm-1": 130, "symmetry": "Eg", "area_percent_of_strongest": 4, "kinetic_energy_and_motion": "S 61%, Y 25%; shifts PS₄ groups"}, {"frequency_cm-1": 142, "symmetry": "Eg", "area_percent_of_strongest": "<1", "kinetic_energy_and_motion": "S 51%, Y 42%; stretches Y–S"}, {"frequency_cm-1": 143, "symmetry": "B1g", "area_percent_of_strongest": 8, "kinetic_energy_and_motion": "Y 79%, S 20%"}, {"frequency_cm-1": 143, "symmetry": "B2g", "area_percent_of_strongest": "<1", "kinetic_energy_and_motion": "S 45%, Y 45%; stretches Y–S"}, {"frequency_cm-1": 147, "symmetry": "Eg", "area_percent_of_strongest": "<1", "kinetic_energy_and_motion": "S 80%, Y 16%"}, {"frequency_cm-1": 163, "symmetry": "Eg", "area_percent_of_strongest": 2, "kinetic_energy_and_motion": "S 53%, Y 37%; stretches Y–S"}, {"frequency_cm-1": 167, "symmetry": "A1g", "area_percent_of_strongest": 3, "kinetic_energy_and_motion": "S 96%; turns PS₄ groups"}, {"frequency_cm-1": 169, "symmetry": "B1g", "area_percent_of_strongest": "<1", "kinetic_energy_and_motion": "S 93%; turns PS₄ groups"}, {"frequency_cm-1": 170, "symmetry": "B2g", "area_percent_of_strongest": "<1", "kinetic_energy_and_motion": "S 72%, P 25%; shifts PS₄ groups"}, {"frequency_cm-1": 183, "symmetry": "Eg", "area_percent_of_strongest": 1, "kinetic_energy_and_motion": "S 57%, Y 33%; stretches Y–S"}, {"frequency_cm-1": 193, "symmetry": "B2g", "area_percent_of_strongest": 4, "kinetic_energy_and_motion": "S 97%; turns PS₄ groups"}, {"frequency_cm-1": 198, "symmetry": "Eg", "area_percent_of_strongest": 2, "kinetic_energy_and_motion": "S 65%, Y 34%; stretches Y–S"}, {"frequency_cm-1": 211, "symmetry": "A1g", "area_percent_of_strongest": 15, "kinetic_energy_and_motion": "S 93%; bends PS₄ groups"}, {"frequency_cm-1": 215, "symmetry": "B1g", "area_percent_of_strongest": 3, "kinetic_energy_and_motion": "S 78%, Y 15%; bends PS₄ groups"}, {"frequency_cm-1": 246, "symmetry": "B1g", "area_percent_of_strongest": "<1", "kinetic_energy_and_motion": "S 95%; bends PS₄ groups"}, {"frequency_cm-1": 250, "symmetry": "Eg", "area_percent_of_strongest": 25, "kinetic_energy_and_motion": "S 92%; bends PS₄ groups"}, {"frequency_cm-1": 259, "symmetry": "B1g", "area_percent_of_strongest": 1, "kinetic_energy_and_motion": "S 91%; bends PS₄ groups"}, {"frequency_cm-1": 259, "symmetry": "Eg", "area_percent_of_strongest": 19, "kinetic_energy_and_motion": "S 88%; bends PS₄ groups"}, {"frequency_cm-1": 261, "symmetry": "A1g", "area_percent_of_strongest": 9, "kinetic_energy_and_motion": "S 88%; bends PS₄ groups"}, {"frequency_cm-1": 283, "symmetry": "Eg", "area_percent_of_strongest": 13, "kinetic_energy_and_motion": "S 82%, P 16%; bends PS₄ groups"}, {"frequency_cm-1": 287, "symmetry": "A1g", "area_percent_of_strongest": "<1", "kinetic_energy_and_motion": "S 100%; bends PS₄ groups"}, {"frequency_cm-1": 291, "symmetry": "B2g", "area_percent_of_strongest": 4, "kinetic_energy_and_motion": "S 83%, P 17%; bends PS₄ groups"}, {"frequency_cm-1": 308, "symmetry": "Eg", "area_percent_of_strongest": "<1", "kinetic_energy_and_motion": "S 84%; bends PS₄ groups"}, {"frequency_cm-1": 318, "symmetry": "B2g", "area_percent_of_strongest": 19, "kinetic_energy_and_motion": "S 93%; bends PS₄ groups"}, {"frequency_cm-1": 425, "symmetry": "B1g", "area_percent_of_strongest": "<1", "kinetic_energy_and_motion": "S 100%; stretches P–S symmetrically"}, {"frequency_cm-1": 432, "symmetry": "Eg", "area_percent_of_strongest": "<1", "kinetic_energy_and_motion": "S 100%; stretches P–S symmetrically"}, {"frequency_cm-1": 433, "symmetry": "A1g", "area_percent_of_strongest": 100, "kinetic_energy_and_motion": "S 100%; stretches P–S symmetrically"}, {"frequency_cm-1": 556, "symmetry": "A1g", "area_percent_of_strongest": "<1", "kinetic_energy_and_motion": "P 57%, S 43%; stretches P–S antisymmetrically"}, {"frequency_cm-1": 559, "symmetry": "Eg", "area_percent_of_strongest": "<1", "kinetic_energy_and_motion": "P 61%, S 39%; stretches P–S antisymmetrically"}, {"frequency_cm-1": 569, "symmetry": "B1g", "area_percent_of_strongest": 2, "kinetic_energy_and_motion": "P 58%, S 41%; stretches P–S antisymmetrically"}, {"frequency_cm-1": 577, "symmetry": "B2g", "area_percent_of_strongest": 6, "kinetic_energy_and_motion": "P 62%, S 37%; stretches P–S antisymmetrically"}, {"frequency_cm-1": 578, "symmetry": "Eg", "area_percent_of_strongest": "<1", "kinetic_energy_and_motion": "P 63%, S 37%; stretches P–S antisymmetrically"}, {"frequency_cm-1": 589, "symmetry": "Eg", "area_percent_of_strongest": 1, "kinetic_energy_and_motion": "P 60%, S 39%; stretches P–S antisymmetrically"}, {"frequency_cm-1": 601, "symmetry": "B2g", "area_percent_of_strongest": 4, "kinetic_energy_and_motion": "P 63%, S 37%; stretches P–S antisymmetrically"}], "optical_modes_by_where_symmetry_allows_them": {"Raman": "7A1g + 9B1g + 9B2g + 19Eg", "infrared": "9A2u + 18Eu", "neither Raman nor infrared": "8A1u + 9A2g + 8B1u + 8B2u"}, "mean_electronic_permittivity": 5.47}, "ground_state": {"method": "r²SCAN", "program": "dft", "energy_above_hull_meV_per_atom": 0, "magnetic_order": "none"}, "notes_on_the_results": {"notes": ["In the vibration at 433 cm⁻¹, with the largest move of an atom taken as 0.1 Å, the first-order changes of length include +0.08 to +0.11 Å for P–S (2.03 to 2.04 Å long).", "For the three strongest lines, the sites with at least 15% of the kinetic energy are: S2 (56%) and S1 (43%) in the A1g line at 433 cm⁻¹; S1 (64%) and S2 (27%) in the Eg line at 250 cm⁻¹; S2 (48%) and S1 (40%) in the Eg line at 259 cm⁻¹. An element's sites are numbered in the structure's order.", "With a least direct gap of only 2.58 eV in r²SCAN, the Raman strengths are rough, and in our test a gap of 1.2 eV gave ZnO the wrong strongest line. They grow fast as a gap narrows, so any error in the gap shows in them, and a laser of 2.33 eV that is near the real gap, or above it, gives other strengths, by resonance.", "A separate calculation of its harmonic spectrum, by frozen waves, found no imaginary mode at its own wavevectors.", "The remaining notes are on the crystal's structure and ground state.", "Only estimates put some other structures of this formula higher, so one may still be lower. They rest on stored DFT results in the DFT code's r²SCAN+rVV10, shifted by a fit to the scale of the DFT code's r²SCAN. Only the shift depends on structures that a learned potential relaxed."]}, "run_times": {"this_property": ["r²SCAN DFPT Γ-point phonons, permittivity and Born charges with their ground state (48 atoms, 16 k-points, further k-points of its own for the field's response): 2.5 min on 16 vCPUs (AMD EPYC).", "r²SCAN DFPT Raman tensors and χ⁽²⁾ with their ground state (48 atoms, 3×3×3 k-mesh, further k-points of its own for the field's response): 12 min on 16 vCPUs (Intel Xeon).", "Together these used 3.9 vCPU-hours."]}}